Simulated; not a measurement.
{"material": "Pd(001) on Ta₂O₅(100) (B-type pentoxide structure)", "family": "metal films on oxides and halides", "design": {"metal": "Pd(001)", "substrate": "Ta2O5(100)"}, "interface": "Pd(001) on Ta₂O₅(100) (B-type pentoxide structure)", "metal_structure": "fcc", "model": "A clean film on a clean face, at 0 K. It is strained to a common cell with at least six of its atoms to a layer, and never to a smaller one or a multiple of that, even where the two lattices match, so it usually meets the face at many different sites. The work of adhesion is the work to part them, or twice the metal's surface energy if that is less. The contact angle follows from it by the Young–Dupré equation.", "method": "r²SCAN+rVV10 with PAW at 450 eV, in the DFT code. The learned potential PET-MAD searched for the face's reconstruction and the film's placing, and DFT relaxed the lowest that it found, with the ceramic's lower half held and the film's outer layers rigid. There is no dipole correction. Each material's crystal and surface energy, and an insulator's band edges, were calculated once beforehand, and aren't among this design's timed runs.", "check_against_measurements": {"summary": "The work of adhesion was compared with published wetting, mostly read at second hand (Harding 1970, Ogino 1973, Li 1992, Gladkikh 2015, and others). Nearly all is of liquid drops, whose works were divided by 0.78, the median ratio of the liquids' measured tensions to the calculated surface energies. On 46 pairs, changes were 0.73 J/m² off, against 0.84 for predicting none, but changes of substrate alone were no better than predicting none, and Fe, Co and Ni on silica came out about 1 J/m² too low. So the least change is supported only for a change of metal. A single contact angle, fitted to all pairs, does better, at 0.60. Pairs that reacted in the laboratory were left out, though some are allowed here, such as Ti on MgO. The angle was not scored, and the height and the barrier are unchecked. Three pairs that were found later, on Y₂O₃ and BaTiO₃, were missed by 0.4 to 0.6 J/m², and leave those figures nearly as they are. Only 16 of the listed crystals were compared, so the rest are unchecked, as are films of Sb, Bi and compounds.", "properties": {"work of adhesion": {"bar": "missed, with an error in a change of 0.73 J/m² where at most 0.45 was allowed, and 73% of signs right where 80% were needed", "least_change_taken_as_resolved": "0.8 J/m²"}}, "failed": {"a work of adhesion's change between two substrates": "an error in a change of 0.68 J/m², against a bar of 0.45 and 0.60 for predicting no change"}}, "known_limit": "The work to part is the strained film's, while the metal's surface energy is the unstrained one. The contact angle, the cap on the work of adhesion and any interface energy therefore mix the two, and may be biased where the strain changes the film's area by over 5%, as it does in this cell. The size of that bias wasn't calculated.", "warnings": ["There is no Hubbard U, and no spin unless the metal is a magnet, so electrons that pass to the oxide's cations are poorly described."], "work_of_adhesion_J_per_m2": 1.19, "work_to_part_J_per_m2": 1.19, "work_to_part_before_sides_relax_J_per_m2": 1.41, "work_to_part_by_PET_MAD_J_per_m2": 0.72, "given_back_as_sides_relax_J_per_m2": {"film": 0.03, "ceramic": 0.19}, "contact_angle_degrees": 116, "metal_surface_energy_J_per_m2": 2.1, "ceramic_surface_energy_mean_of_both_faces_J_per_m2": 1.26, "first_layer_above_highest_ceramic_atom_angstrom": 1.89, "first_layer_to_nearest_ceramic_atom": {"Pd–O": {"least_angstrom": 2.11, "mean_angstrom": 2.42, "film_atoms": 10, "film_atoms_near_the_least": 6, "near_means_within_angstrom": 0.35}, "Pd–Ta": {"least_angstrom": 2.86, "mean_angstrom": 3.08, "film_atoms": 10, "film_atoms_near_the_least": 6, "near_means_within_angstrom": 0.35}}, "in_the_top_angstrom_of_a_cell_of_the_bare_face": "4 O and 2 Ta", "area_angstrom2": 80.1, "film_principal_strains": [0.0566, 0.0016], "angle_as_laid_between_film_shortest_in_plane_bond_and_face_shortest_repeat_degrees": 0.0, "k_mesh": [5, 2, 1], "electron_barrier_with_HSE06_edges_eV": 1.08, "ceramic_HSE06_gap_on_its_mesh_eV": 4.79, "barrier_range_over_the_middle_atoms_eV": 0.09, "barrier_definition": "The bulk's HSE06 conduction edge, lined up on the electrostatic potential at the slab's middle atoms, less the slab's r²SCAN+rVV10 Fermi level. The range is the span of those atoms' line-ups. That span is between single sites of a thin, relaxed slab, and isn't the mean's error. In 173 test designs the innermost atoms alone moved the mean by at most about 0.25 eV.", "bulk_HSE06_and_r2SCAN_edges_seconds_on_16_CPUs": 100, "crystals": ["Ta₂O₅ is indexed in C2/c, with a = 12.782 Å, b = 4.846 Å, c = 5.512 Å, β = 104.2°, as DFT relaxed it. It started from the Crystallography Open Database's entry 1528678, of Nb2O5, which PET-MAD relaxed first."], "structure_relaxed_by_PET_MAD": {"cell_angstrom": [[0.0, 5.512, 0.0], [-14.537, 0.0, 0.0], [0.0, 0.0, 30.047]], "elements": ["O", "O", "O", "O", "O", "O", "Ta", "Ta", "Ta", "Ta", "Ta", "Ta", "O", "O", "O", "O", "O", "O", "O", "O", "O", "O", "O", "O", "O", "O", "O", "O", "O", "O", "Ta", "Ta", "Ta", "Ta", "Ta", "Ta", "O", "O", "O", "O", "O", "O", "O", "O", "O", "O", "O", "O", "Ta", "Ta", "Ta", "Ta", "Ta", "Ta", "O", "O", "O", "O", "O", "O", "O", "O", "O", "O", "O", "O", "O", "O", "O", "O", "O", "O", "Ta", "Ta", "Ta", "Ta", "Ta", "Ta", "O", "O", "O", "O", "O", "O", "Pd", "Pd", "Pd", "Pd", "Pd", "Pd", "Pd", "Pd", "Pd", "Pd", "Pd", "Pd", "Pd", "Pd", "Pd", "Pd", "Pd", "Pd", "Pd", "Pd", "Pd", "Pd", "Pd", "Pd", "Pd", "Pd", "Pd", "Pd", "Pd", "Pd", "Pd", "Pd", "Pd", "Pd", "Pd", "Pd", "Pd", "Pd", "Pd", "Pd"], "positions_angstrom": [[-9.545, 0.429, 5.5], [-4.699, 0.429, 5.5], [-14.391, 0.429, 5.5], [-4.989, 3.185, 5.5], [-0.143, 3.185, 5.5], [-9.835, 3.185, 5.5], [-8.612, 4.433, 6.303], [-3.766, 4.433, 6.303], [-13.458, 4.433, 6.303], [-5.924, 1.677, 6.302], [-1.078, 1.677, 6.302], [-10.769, 1.677, 6.302], [-7.401, 2.927, 6.341], [-2.555, 2.927, 6.341], [-12.247, 2.927, 6.341], [-7.133, 0.17, 6.339], [-2.287, 0.17, 6.339], [-11.979, 0.17, 6.339], [-9.205, 4.53, 8.094], [-4.359, 4.53, 8.094], [-14.05, 4.53, 8.094], [-5.333, 1.773, 8.094], [-0.487, 1.773, 8.094], [-10.179, 1.773, 8.094], [-6.991, 3.645, 9.439], [-2.145, 3.645, 9.439], [-11.836, 3.645, 9.439], [-7.547, 0.889, 9.439], [-2.701, 0.889, 9.439], [-12.393, 0.889, 9.439], [-6.042, 2.117, 9.828], [-1.196, 2.117, 9.828], [-10.888, 2.117, 9.828], [-8.495, 4.873, 9.827], [-3.649, 4.873, 9.827], [-13.341, 4.873, 9.827], [-5.196, 0.32, 10.637], [-0.35, 0.32, 10.637], [-10.042, 0.32, 10.637], [-9.341, 3.076, 10.637], [-4.496, 3.076, 10.637], [-14.187, 3.076, 10.637], [-6.92, 2.003, 11.772], [-2.077, 2.002, 11.768], [-11.766, 2.0, 11.766], [-7.617, 4.76, 11.772], [-2.772, 4.758, 11.767], [-12.46, 4.759, 11.767], [-6.069, 0.198, 12.557], [-1.216, 0.188, 12.54], [-10.904, 0.191, 12.538], [-8.467, 2.954, 12.56], [-3.632, 2.95, 12.542], [-13.324, 2.944, 12.534], [-5.131, 4.184, 12.962], [-0.286, 4.175, 12.959], [-9.971, 4.18, 12.968], [-9.407, 1.428, 12.959], [-4.566, 1.427, 12.967], [-14.253, 1.42, 12.959], [-7.768, 3.311, 14.328], [-2.937, 3.32, 14.31], [-12.634, 3.31, 14.302], [-6.78, 0.559, 14.32], [-1.907, 0.55, 14.306], [-11.597, 0.56, 14.306], [-9.402, 5.079, 15.991], [-4.608, 5.096, 15.933], [-14.29, 5.058, 15.98], [-5.133, 2.339, 15.97], [-0.254, 2.302, 15.978], [-9.91, 2.317, 15.945], [-8.377, 3.446, 16.108], [-3.588, 3.465, 16.064], [-13.25, 3.438, 16.066], [-6.147, 0.699, 16.091], [-1.294, 0.682, 16.074], [-10.946, 0.7, 16.06], [-7.532, 1.841, 16.954], [-2.707, 1.838, 16.799], [-12.363, 1.846, 16.837], [-6.98, 4.599, 16.921], [-2.174, 4.608, 16.866], [-11.833, 4.589, 16.79], [-23.377, 4.27, 18.879], [-20.399, 4.295, 18.819], [-17.6, 4.237, 18.841], [-14.563, 4.232, 18.852], [-26.214, 4.235, 18.872], [-23.367, 7.036, 18.818], [-20.389, 7.04, 18.866], [-17.571, 7.0, 18.865], [-14.67, 6.987, 18.854], [-26.169, 6.987, 18.842], [-24.796, 5.729, 20.739], [-21.887, 5.695, 20.733], [-18.983, 5.718, 20.745], [-16.077, 5.675, 20.742], [-13.177, 5.683, 20.731], [-24.793, 2.949, 20.751], [-21.888, 2.937, 20.735], [-18.983, 2.981, 20.735], [-16.063, 2.927, 20.73], [-13.16, 2.921, 20.743], [-23.342, 4.333, 22.601], [-20.435, 4.333, 22.601], [-17.528, 4.333, 22.601], [-14.62, 4.333, 22.601], [-26.25, 4.333, 22.601], [-23.342, 7.089, 22.601], [-20.435, 7.089, 22.601], [-17.528, 7.089, 22.601], [-14.62, 7.089, 22.601], [-26.25, 7.089, 22.601], [-24.796, 5.711, 24.547], [-21.889, 5.711, 24.547], [-18.981, 5.711, 24.547], [-16.074, 5.711, 24.547], [-13.166, 5.711, 24.547], [-24.796, 2.955, 24.547], [-21.889, 2.955, 24.547], [-18.981, 2.955, 24.547], [-16.074, 2.955, 24.547], [-13.166, 2.955, 24.547]]}, "structure_relaxed_by_DFT": {"cell_angstrom": [[0.0, 5.512, 0.0], [-14.537, 0.0, 0.0], [0.0, 0.0, 30.047]], "elements": ["O", "O", "O", "O", "O", "O", "Ta", "Ta", "Ta", "Ta", "Ta", "Ta", "O", "O", "O", "O", "O", "O", "O", "O", "O", "O", "O", "O", "O", "O", "O", "O", "O", "O", "Ta", "Ta", "Ta", "Ta", "Ta", "Ta", "O", "O", "O", "O", "O", "O", "O", "O", "O", "O", "O", "O", "Ta", "Ta", "Ta", "Ta", "Ta", "Ta", "O", "O", "O", "O", "O", "O", "O", "O", "O", "O", "O", "O", "O", "O", "O", "O", "O", "O", "Ta", "Ta", "Ta", "Ta", "Ta", "Ta", "O", "O", "O", "O", "O", "O", "Pd", "Pd", "Pd", "Pd", "Pd", "Pd", "Pd", "Pd", "Pd", "Pd", "Pd", "Pd", "Pd", "Pd", "Pd", "Pd", "Pd", "Pd", "Pd", "Pd", "Pd", "Pd", "Pd", "Pd", "Pd", "Pd", "Pd", "Pd", "Pd", "Pd", "Pd", "Pd", "Pd", "Pd", "Pd", "Pd", "Pd", "Pd", "Pd", "Pd"], "positions_angstrom": [[-9.545, 0.429, 5.5], [-4.699, 0.429, 5.5], [-14.391, 0.429, 5.5], [-4.989, 3.185, 5.5], [-0.143, 3.185, 5.5], [-9.835, 3.185, 5.5], [-8.612, 4.433, 6.303], [-3.766, 4.433, 6.303], [-13.458, 4.433, 6.303], [-5.924, 1.677, 6.302], [-1.078, 1.677, 6.302], [-10.769, 1.677, 6.302], [-7.401, 2.927, 6.341], [-2.555, 2.927, 6.341], [-12.247, 2.927, 6.341], [-7.133, 0.17, 6.339], [-2.287, 0.17, 6.339], [-11.979, 0.17, 6.339], [-9.205, 4.53, 8.094], [-4.359, 4.53, 8.094], [-14.05, 4.53, 8.094], [-5.333, 1.773, 8.094], [-0.487, 1.773, 8.094], [-10.179, 1.773, 8.094], [-6.991, 3.645, 9.439], [-2.145, 3.645, 9.439], [-11.836, 3.645, 9.439], [-7.547, 0.889, 9.439], [-2.701, 0.889, 9.439], [-12.393, 0.889, 9.439], [-6.042, 2.117, 9.828], [-1.196, 2.117, 9.828], [-10.888, 2.117, 9.828], [-8.495, 4.873, 9.827], [-3.649, 4.873, 9.827], [-13.341, 4.873, 9.827], [-5.196, 0.32, 10.637], [-0.35, 0.32, 10.637], [-10.042, 0.32, 10.637], [-9.341, 3.076, 10.637], [-4.496, 3.076, 10.637], [-14.187, 3.076, 10.637], [-6.92, 2.013, 11.752], [-2.077, 2.009, 11.749], [-11.765, 2.01, 11.748], [-7.619, 4.768, 11.752], [-2.775, 4.767, 11.749], [-12.462, 4.764, 11.748], [-6.078, 0.218, 12.568], [-1.226, 0.21, 12.559], [-10.914, 0.212, 12.547], [-8.461, 2.974, 12.573], [-3.624, 2.969, 12.549], [-13.316, 2.964, 12.552], [-5.127, 4.201, 12.95], [-0.284, 4.19, 12.943], [-9.967, 4.198, 12.954], [-9.412, 1.444, 12.949], [-4.573, 1.444, 12.956], [-14.258, 1.434, 12.944], [-7.75, 3.309, 14.313], [-2.912, 3.32, 14.284], [-12.636, 3.302, 14.296], [-6.802, 0.555, 14.304], [-1.907, 0.549, 14.303], [-11.623, 0.558, 14.283], [-9.384, 5.089, 15.936], [-4.598, 5.106, 15.858], [-14.306, 5.028, 15.952], [-5.167, 2.353, 15.908], [-0.256, 2.275, 15.977], [-9.932, 2.329, 15.863], [-8.394, 3.441, 16.104], [-3.615, 3.459, 16.035], [-13.259, 3.427, 16.081], [-6.141, 0.692, 16.084], [-1.298, 0.668, 16.099], [-10.932, 0.699, 16.037], [-7.571, 1.81, 16.886], [-2.751, 1.821, 16.717], [-12.369, 1.815, 16.795], [-6.957, 4.57, 16.855], [-2.185, 4.574, 16.83], [-11.812, 4.574, 16.711], [-23.397, 4.267, 18.806], [-20.387, 4.288, 18.75], [-17.62, 4.273, 18.779], [-14.541, 4.241, 18.743], [-26.206, 4.27, 18.796], [-23.382, 7.032, 18.738], [-20.373, 7.035, 18.806], [-17.585, 7.032, 18.792], [-14.682, 6.995, 18.749], [-26.154, 7.024, 18.783], [-24.797, 5.711, 20.666], [-21.888, 5.683, 20.634], [-18.972, 5.692, 20.672], [-16.073, 5.672, 20.638], [-13.17, 5.678, 20.636], [-24.801, 2.927, 20.672], [-21.891, 2.926, 20.634], [-18.978, 2.96, 20.666], [-16.066, 2.924, 20.631], [-13.161, 2.917, 20.643], [-23.341, 4.318, 22.48], [-20.434, 4.318, 22.48], [-17.526, 4.318, 22.48], [-14.619, 4.318, 22.48], [-26.249, 4.318, 22.48], [-23.341, 7.074, 22.48], [-20.434, 7.074, 22.48], [-17.526, 7.074, 22.48], [-14.619, 7.074, 22.48], [-26.249, 7.074, 22.48], [-24.795, 5.696, 24.426], [-21.888, 5.696, 24.426], [-18.98, 5.696, 24.426], [-16.073, 5.696, 24.426], [-13.165, 5.696, 24.426], [-24.795, 2.94, 24.426], [-21.888, 2.94, 24.426], [-18.98, 2.94, 24.426], [-16.073, 2.94, 24.426], [-13.165, 2.94, 24.426]]}, "run_times": ["search of a film's placings with PET-MAD (124 atoms): 81 s on 16 vCPUs (Intel Xeon).", "r²SCAN+rVV10 relaxation of a slab, 5 runs (40 to 124 atoms): 42 to 287 s each on 16 vCPUs (AMD EPYC, Intel Xeon).", "r²SCAN+rVV10 levels of a slab (124 atoms): 163 s on 16 vCPUs (AMD EPYC)."]}